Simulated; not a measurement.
{"formula": "Cd2Sn3O8", "space_group": "C2/m", "property": "effective masses", "method": {"name": "r²SCAN without spin–orbit coupling or phonons, as the bare bands' conductivity masses, averaged over each edge's carriers at 300 K", "program": "The DFT code and BoltzTraP2 26.3.1", "known_error": "In our tests against HSE06 with spin–orbit coupling, r²SCAN's mean masses were 8% off for the electrons of 12 semiconductors and 13% off for the holes of nine, which were mostly too light."}, "notes": ["A carrier's mass is the harmonic mean over directions.", "The distance to the next band is the least at one k-point, among the states within 0.1 eV of the edge.", "Values are capped at 50 mₑ. A heavier mass is only rough, and the interpolation's noise can make it far too light.", "The remaining notes are on the crystal's structure and ground state.", "The gap of an oxide of Zn, Cd, In or tetravalent Sn in r²SCAN is often half the real one."], "structure": {"cell": {"a": 10.9, "b": 6.31, "c": 5.377, "beta": 107.23}, "sites": [["Cd", "4i", 0.2858, 0, 0.867], ["Sn", "2a", 0, 0, 0], ["Sn", "4h", 0, 0.2588, 0.5], ["O", "4i", 0.1005, 0, 0.3953], ["O", "4i", 0.3939, 0, 0.5807], ["O", "8j", 0.1122, 0.222, 0.8841]], "relaxed_in": "r²SCAN", "starting_structure": "a calculated one from the Alexandria database"}, "values": {"electron_mass_mₑ": 0.25, "electron_masses_by_direction_mₑ": {"at 11° from the normal to the bc plane": 0.27, "across that direction": 0.24}, "electron_density_of_states_mass_mₑ": 0.25, "effective_density_of_conduction_states_at_300_K_per_cm3": 3e+18, "conduction_bottom_at": "Γ", "distance_to_the_next_conduction_band_eV": 4.27, "hole_mass_mₑ": 2.5, "hole_masses_by_direction_mₑ": {"along b": 1.4, "at 2° from a": 2.2, "at 2° from the normal to the ab plane": "over 50"}, "hole_density_of_states_mass_mₑ": 5.7, "effective_density_of_valence_states_at_300_K_per_cm3": 3.4e+20, "valence_top_at": "Γ", "distance_to_the_next_valence_band_eV": 0.21}, "ground_state": {"method": "r²SCAN", "program": "dft", "energy_above_hull_meV_per_atom": 41, "magnetic_order": "none"}, "notes_on_the_results": {"notes": ["Holes, whose edge lies at Γ: 1.37 mₑ along b, 2.19 at 2° from a and 87 at 2° from the normal to the ab plane, with a harmonic mean of 2.50. Their density-of-states mass, with all bands and valleys, is 5.67 mₑ. At the edge's own wavevector, the next band lies 0.43 eV lower. Among the states within 0.1 eV of the edge, that vertical distance falls to about 0.21 eV."]}, "run_times": {"this_property": ["r²SCAN single point with band energies, 5 runs (13 atoms, 60 k-points): from 6 s (bands at 84 k-points) to 18 s (bands at 320 k-points) on 16 vCPUs (Intel Xeon), summing to 64 s.", "r²SCAN single point with band energies (13 atoms, 60 k-points, bands at 1 k-point): 8 s on 4 vCPUs (Intel Xeon).", "BoltzTraP2, band interpolation and Boltzmann transport (13 atoms, 5 bands, 598 irreducible k-points): 8 s on 4 vCPUs (AMD EPYC).", "Together these used 18 vCPU-minutes."]}}